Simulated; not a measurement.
{"formula": "SrBi2O4", "space_group": "C2/m", "property": "point defect", "of": {"defect": "Bi on Sr's site"}, "method": {"name": "r²SCAN+rVV10 supercell at one k-point, searched from several starting structures in PBEsol, corrected for its size, and set against HSE06's band edges, with the energies of the states that are stable or nearly so from a larger supercell of 140 atoms", "program": "VASP 6.6.1, with our DFT code for the band edges and the permittivity, and pydefect 0.10.1 for the correction", "known_error": "This sort of defect wasn't checked systematically, but donors' levels deeper than 0.1 eV were 0.4 eV from measured ones on average, and anion vacancies' 0.6 eV; formation energies were 0.5 eV off for Schottky and Frenkel pairs, nearly all in halides, and a like calculation of neutral oxygen vacancies was 0.8 eV off; those tests had no larger supercell."}, "notes": ["Charges from +3 to +1 were calculated, in a supercell of 56 atoms whose images lie 10.5 Å apart. There, at one mean-value k-point, away from Γ, VASP relaxed 16 defect structures with PBEsol, and then, with r²SCAN+rVV10, the best at each charge that the defect held. A relaxation stops, often at its first step in the second functional, once it is predicted to gain under 4 meV more in the first or 8 meV in the second, and that gain is counted. One that runs out of steps may have up to 50 meV left. The size correction (after Kumagai and Oba) uses a static permittivity of 9 to 26 by axis.", "Only the nearest neighbours are listed, so longer bonds may be left out. In such a compound of Bi, HSE06's gap may be too wide as well as too narrow, and the levels' depths err with it. The edges' error also passes into the formation energies of charged states, and of those with a shallow or localised carrier.", "The remaining notes are on the crystal's structure and ground state.", "Without spin–orbit coupling, a wide gap in r²SCAN+rVV10 of an oxide of Bi is typically within about 10% of the measured edge of absorption.", "With spin–orbit coupling a gap in r²SCAN+rVV10 is usually too narrow, so it needn't be nearer the real one than the gap without."], "caution": "Some of these results are doubtful; see the notes after them.", "values": {"host_band_gap_eV": 3.73, "stable_charges": [1], "further_charges_may_be_stable": true, "transition_levels": [], "formation_energy_with_fermi_level_at_valence_band_top_eV": {"+1": -2.22}, "formation_energy_with_fermi_level_in_mid_gap_eV": -0.36, "growth_for_these_energies": {"favours_the_defect": "most", "chemical_potentials_from_elements_at_0_K_eV": {"Bi": 0.0, "Sr": -4.36}, "in_equilibrium_with": ["elemental Bi", "solid Bi₂O₃ from the Materials Project"]}, "opposite_growth": {"chemical_potentials_from_elements_at_0_K_eV": {"Bi": -1.88, "Sr": -5.16}, "in_equilibrium_with": ["O₂ gas at 1000 K and 1 bar", "solid Sr₂Bi₂O₅ from the Materials Project"], "adds_to_formation_energy_eV": 1.08}}, "structure": {"cell": {"a": 19.22, "b": 4.328, "c": 5.991, "beta": 93.55}, "sites": [["Sr", "4i", 0.2349, 0, 0.2605], ["Bi", "4i", 0.101, 0, 0.8121], ["Bi", "4i", 0.4248, 0, 0.7258], ["O", "4i", 0.0914, 0, 0.1713], ["O", "4i", 0.2056, 0, 0.8501], ["O", "4i", 0.3267, 0, 0.5764], ["O", "4i", 0.4057, 0, 0.0739]], "relaxed_in": "r²SCAN+rVV10", "starting_structure": "a calculated one from the Materials Project"}, "ground_state": {"method": "r²SCAN+rVV10", "program": "our DFT code", "energy_above_hull_meV_per_atom": 0, "magnetic_order": "none"}, "notes_on_the_results": {"notes": ["Aligned by the mean electrostatic potential, HSE06's valence-band top lies 0.52 eV below r²SCAN+rVV10's, and its conduction-band bottom 0.18 eV above r²SCAN+rVV10's, whose gap is 3.03 eV with the supercell's settings. These values leave out spin–orbit coupling, which narrows the ground state's gap by 0.17 eV. Unless it is said below, a deep level stays put while those edges move, so its depth changes by that edge's shift.", "With r²SCAN+rVV10, VASP also relaxed the states that are stable or nearly so in a larger supercell, of 140 atoms whose images lie 14.5 Å apart, and corrected them likewise. That changed their energies by −0.20 eV at +3, −0.08 eV at +2 and −0.01 eV at +1. The results include those changes, while the structures, the relaxation that follows a capture and any other state's energy are the first cell's. Counting from the valence-band top, the first cell alone gave (+3/+1) at 0.51 eV; (+1/0) not settled. Not all of that is settled.", "It isn't known whether the defect can turn negative.", "At a charge of +3, it has 6 O at 2.15 to 2.19 Å, where Sr had 7 O at 2.49 to 2.78 Å (of which 1 O is now 3.66 Å away). At a charge of +1, it has 6 O at 2.29 to 2.55 Å, where Sr had 7 O at 2.49 to 2.78 Å (of which 1 O is now 3.12 Å away).", "The following capture's numbers are only for information, and aren't settled, since the energy of one of its two charges isn't. At a charge of +3 the defect can capture an electron from the conduction-band bottom, which frees 3.09 eV. The atoms then move, by 3.3 amu^½ Å in mass-weighted distance, and give 0.90 eV to phonons, so the emission peaks at 2.19 eV. Of that relaxation, 0.27 eV is the correction for the cell's size, mostly for the ions' polarisation beyond it. The motion and its forces are only those within the cell. By the forces that set off that motion, the phonons' mean energy is 60 meV, and so the Huang–Rhys factor is 15. That makes the band 0.55 eV wide at half its height in the cold, and 0.61 eV at 300 K. The two states' parabolas cross 1.3 eV up, which is the classical barrier to capture without light. Any error in HSE06's gap passes into these energies. This capture is at the level (+3/+2), 0.64 eV above the valence-band top and 3.09 eV below the conduction-band bottom. That isn't among the levels above, since the state at a charge of +2 misses being stable by 0.04 eV where it comes nearest. In that state, with one unpaired electron and 85% of the atoms' spin on six O and one Bi, it has 6 O at 2.23 to 2.32 Å, where Sr had 7 O at 2.49 to 2.78 Å (of which 1 O is now 3.53 Å away).", "These further numbers aren't settled. With a calculated band mass of 0.46 free-electron masses, a hydrogen-like model would bind the electron at a charge of 0 by roughly 0.034 eV.", "At a charge of +3, but for the move of the valence-band top to HSE06's, holes are bound hardly more deeply than in the perfect crystal, if at all, and may lie on the host. So that charge isn't counted. Whether a charge more positive than +1 is stable isn't known, since that turns on an energy that this method can't give. No charge more negative than +1 was calculated. The defect may rearrange again to take more carriers, so which of those are stable isn't known.", "These numbers aren't settled, and are only for information. With the Fermi level at the valence-band top, the formation energy came out at −3.43 eV at a charge of +3, −2.79 eV at +2 and 1.47 eV or less at 0. A bound isn't a run's energy, but that of the next charge with a weakly bound carrier added. Counted from the valence-band top, the runs put the level (+3/+1) at 0.60 eV.", "O₂ is taken as no richer than at 1000 K and 1 bar, and all else is at 0 K. With the Fermi level less than 2.22 eV above the valence-band top its energy is below zero, so it would form until it had pushed the Fermi level back."]}, "run_times": {"this_property": ["Our DFT code, r²SCAN single point, 2 runs (14 atoms): 7 s (36 k-points) and 18 s (160 k-points) on 4 vCPUs (AMD EPYC).", "Our DFT code, r²SCAN single point with band energies (14 atoms, 36 k-points, bands at 94 k-points): 7 s on 16 vCPUs (AMD EPYC).", "Our DFT code, r²SCAN single point with band energies, 3 runs (14 atoms): from 8 s (100 k-points, bands at 4 k-points) to 13 s (36 k-points, bands at 32 k-points) on 4 vCPUs (AMD EPYC), summing to 32 s.", "Our DFT code, HSE06 single point with band energies (14 atoms, 25 k-points, bands at 9 k-points): 52 s on 16 vCPUs (AMD EPYC).", "Our DFT code, r²SCAN DFPT Γ-point phonons, permittivity and Born charges with their ground state (14 atoms, 36 k-points, further k-points of its own for the field's response): 56 s on 4 vCPUs (AMD EPYC 9R45).", "pydefect, finite-size charge corrections, 24 runs: 2 to 4 s each on 4 vCPUs, summing to 55 s.", "Its runs, timed or not, include those on the perfect crystal, and any on an element, but not those behind its hull of competing phases."]}}